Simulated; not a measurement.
{"formula": "MgZnSe2", "space_group": "P-4m2", "property": "a dopant's or impurity's charge states, levels and formation energy", "of": {"defect": "Ti on Mg's site"}, "series": ["Guests on Mg's site in MgZnSe2 (P-4m2)", "Ti on Mg's site in different crystals"], "results": {"r²SCAN+rVV10": {"method": {"name": "r²SCAN+rVV10 supercell at one k-point, searched from several starting structures in PBEsol, corrected for its size, and set against HSE06's band edges, with the energies of the states that are stable or nearly so from a larger supercell of 96 atoms", "program": "VASP 6.6.1 for the supercells and the alignment of the band edges, and our DFT code for the host's permittivities, gap in HSE06 and competing phases, with our own scripts for the search, the relaxations and the size correction", "known_error": "As it's run here, against 45 measured levels of 3d metals on a site (19 in Si or Ge), this method was 0.21 eV off on average, or 17% of the gap (101% at worst), and mostly too high, where guessing mid-gap is 24% off. Any that it didn't find in the gap (8) count as at its edge. That missed our pass mark, since it often mistook the change from one guest to another. As it's run here, 30 levels of 3d metals were 0.19 eV from measured ones on average, or 22% of their mean depth, and mostly too high. Any that it didn't find in the gap (1) count as at its edge. The tests of the method as it's run here weren't blind: the calculation, and our rules for which values count, were refined after results on those cases had been seen, though nothing was fitted to them. With earlier builds and no larger supercell, a blind test passed our mark on 28 levels of Ti to Cu, nearly all in tetrahedral semiconductors, whose depths were 0.18 eV from measured ones on average (21% of the mean depth), though both in gaps of over 3.5 eV were 0.8 eV too high. Formation energies were checked only for 8 interstitial 3d metals in Si, and were 0.43 eV (16%) from measured ones on average, and mostly too low.", "formation_energies": "They are VASP's, all lowered by 0.09 eV, which is our DFT code's difference from it on single points at a charge of +1, each with its own elements. That is because VASP's PAW files here are lighter."}, "values": {"host_band_gap_in_HSE06_eV": 2.94, "stable_charges": [2, 1, 0], "transition_levels": [{"charges": "+2/+1", "above_valence_band_eV": 0.9, "below_conduction_band_eV": 2.05}, {"charges": "+1/0", "above_valence_band_eV": 1.91, "below_conduction_band_eV": 1.03}], "formation_energy_with_fermi_level_at_valence_band_top_eV": {"+2": -1.76, "+1": -0.86, "0": 1.05, "-1": 4.77, "-2": 7.86}, "formation_energy_with_fermi_level_in_mid_gap_eV": 0.61, "growth_for_these_energies": {"favours_the_defect": "most", "chemical_potentials_from_elements_at_0_K_eV": {"Ti": -1.02, "Mg": -1.3}, "in_equilibrium_with": ["the phases into which the crystal would decompose, in its place", "solid TiZn₁₆ from the Materials Project", "solid ZnSe from the Materials Project", "solid Ti₃Se₄ from the Materials Project", "solid MgSe from the Materials Project"]}, "unpaired_electrons": {"+2": 0, "+1": 1, "0": 2}}, "bader_charges": {"method": "Bader's partition of r²SCAN+rVV10's density in our DFT code, on VASP's structures and spins, in units of e. They are usually much smaller than formal charges.", "by_the_cell's_charge": {"+2": {"guest": 1.74, "atom_that_it_replaces": 1.65, "nearest_neighbours": [{"element": "Se", "count": 4, "mean_charge": -1.03, "in_the_perfect_crystal": -1.25}]}, "+1": {"guest": 1.61, "atom_that_it_replaces": 1.65, "nearest_neighbours": [{"element": "Se", "count": 4, "mean_charge": -1.11, "in_the_perfect_crystal": -1.25}]}, "0": {"guest": 1.35, "atom_that_it_replaces": 1.65, "nearest_neighbours": [{"element": "Se", "count": 4, "mean_charge": -1.17, "in_the_perfect_crystal": -1.25}]}}}, "second_code": {"method": "Our DFT code repeated the stable states in r²SCAN+rVV10 as single points on VASP's structures and spins, with its own PAW files and its own energies of the elements. It then searched each for a lower electronic state, with the spin free and the atoms held. The structures, the band edges, any change in a larger supercell and any hydrogen-like estimate are taken from the first calculation, so those aren't checked.", "levels_above_valence_band": {"(+2/+1)": {"VASP_eV": 0.9, "dft_eV": 0.86, "difference_as_percent_of_the_gap": -1.2}, "(+1/0)": {"VASP_eV": 1.91, "dft_eV": 1.92, "difference_as_percent_of_the_gap": 0.4}}, "formation_energy_from_the_elements_in_mid_gap": {"VASP_eV": 0.97, "dft_eV": 0.88, "difference_as_percent": -9.3}, "search_by_charge": {"+2": "It found no state more than 0.05 eV lower.", "+1": "It found no state more than 0.05 eV lower.", "0": "It found no state more than 0.05 eV lower."}}, "g0w0": {"method": "Our DFT code ran G₀W₀ from r²SCAN, without spin–orbit coupling, on the host's own cell, with a k-mesh of 4×4×3, and on the defect's closed shells, with the supercell's 48 sites and one k-point. A closed shell's quasiparticle gives the level with the atoms held, and our own code corrects that for the cell's size, taking its charge as a point. VASP's energy of the relaxation that follows is added where an electron leaves, and subtracted where one arrives. A level that takes several electrons at once is the mean of its steps. These levels weren't converged in the cell's size or checked against measurements, and a d or f level can depend strongly on the functional from which G₀W₀ starts.", "host's_gap_eV": 3.52, "levels": {"(+2/+1)": {"r²SCAN+rVV10's_level_as_percent_of_HSE06's_gap": 30, "G₀W₀'s_level_above_its_valence_band_eV": 1.22, "as_percent_of_its_gap": 34, "steps": [{"from_charge": 2, "to_charge": 1, "G₀W₀'s_level_with_the_atoms_held_eV": 1.54, "r²SCAN+rVV10's_relaxation_energy_eV": 0.32}]}}}}, "HSE06": {"method": {"name": "HSE06 supercell at one k-point, with the atoms relaxed from where r²SCAN+rVV10 left them after a search in PBEsol, and corrected for its size, with r²SCAN+rVV10's changes of energy in a larger supercell of 96 atoms", "program": "Our DFT code, after the semilocal runs in VASP 6.6.1, with our own scripts for the search, the relaxations and the size correction", "known_error": "As it's run here, against 45 measured levels of 3d metals on a site (19 in Si or Ge), this method was 0.18 eV off on average, or 16% of the gap (101% at worst), where guessing mid-gap is 24% off. Any that it didn't find in the gap (7) count as at its edge. That missed our pass mark, since it often mistook the change from one guest to another. As it's run here, 30 levels of 3d metals were 0.18 eV from measured ones on average, or 21% of their mean depth. Any that it didn't find in the gap (5) count as at its edge. The tests of the method as it's run here weren't blind: the calculation, and our rules for which values count, were refined after results on those cases had been seen, though nothing was fitted to them."}, "values": {"host_band_gap_eV": 2.94, "stable_charges": [2, 1, 0], "transition_levels": [{"charges": "+2/+1", "above_valence_band_eV": 0.52, "below_conduction_band_eV": 2.43}, {"charges": "+1/0", "above_valence_band_eV": 1.79, "below_conduction_band_eV": 1.15}], "capture_of_a_carrier": {"charge_before": 0, "captures": "hole", "zero_phonon_line_eV": 1.79, "relaxation_energy_eV": 0.37, "mean_phonon_energy_meV": 27, "huang_rhys_factor": 13.7, "classical_barrier_to_nonradiative_capture_eV": 1.38, "emission_peak_if_radiative_eV": 1.42, "emission_width_at_300_K_eV": 0.34}}}, "DD-RSH-CAM": {"method": {"name": "DD-RSH-CAM supercell at one k-point, with the atoms relaxed from where r²SCAN+rVV10 left them after a search in PBEsol, and corrected for its size, with r²SCAN+rVV10's changes of energy in a larger supercell of 96 atoms", "program": "Our DFT code, after the semilocal runs in VASP 6.6.1, with our own scripts for the search, the relaxations and the size correction", "known_error": "As it's run here, against 42 measured levels of 3d metals on a site (19 in Si or Ge), this method was 0.23 eV off on average, or 19% of the gap (89% at worst), where guessing mid-gap is 24% off. Any that it didn't find in the gap (7) count as at its edge. That missed our pass mark, since it often mistook the change from one guest to another. It gave no value for 3 more. As it's run here, 27 levels of 3d metals were 0.44 eV from measured ones on average, or 51% of their mean depth. We count that as a miss. Any that it didn't find in the gap (7) count as at its edge. It gave no value for 3 more, which may be the harder ones. The tests of the method as it's run here weren't blind: the calculation, and our rules for which values count, were refined after results on those cases had been seen, though nothing was fitted to them."}, "values": {"host_band_gap_eV": 3.75, "stable_charges": [2, 1, 0], "transition_levels": [{"charges": "+2/+1", "above_valence_band_eV": 0.49, "below_conduction_band_eV": 3.27}, {"charges": "+1/0", "above_valence_band_eV": 1.98, "below_conduction_band_eV": 1.77}], "capture_of_a_carrier": {"charge_before": 0, "captures": "hole", "zero_phonon_line_eV": 1.98, "relaxation_energy_eV": 0.46, "mean_phonon_energy_meV": 27, "huang_rhys_factor": 17.2, "classical_barrier_to_nonradiative_capture_eV": 1.28, "emission_peak_if_radiative_eV": 1.53, "emission_width_at_300_K_eV": 0.38}}}}, "formation_energy_from_the_elements_in_mid_gap": {"about": "The guest comes from its element at 0 K, and any atom that it replaces returns to its own, so no compound limits their chemical potentials. The Fermi level is in the middle of HSE06's gap, and each method has its own lowest charge there. The elements have r²SCAN's structures and magnetic orders in each method, but for weak moments and moves worth under 0.05 eV, and any change that r²SCAN found in a larger supercell is added in each. Unless it's noted otherwise, the r²SCAN and rev-vdW-DF2 values are VASP's, shifted by our DFT code's difference from it on single points in r²SCAN. The HSE06 value comes from the same code and supercells as its levels, with no dispersion forces. The rev-vdW-DF2 value comes from single points in VASP on r²SCAN's structures and spins, at each charge within 0.5 eV of the lowest in r²SCAN. HSE06's and rev-vdW-DF2's formation energies haven't been checked against measurements. HSE06's value rests on elemental Ti, and a hybrid is poorly suited to a metal with partly filled d bands.", "r²SCAN+rVV10": {"program": "VASP, shifted towards our DFT code", "charge": 1, "energy_eV": 0.88}, "HSE06": {"program": "our DFT code", "charge": 1, "energy_eV": 0.48, "by_charge_with_fermi_level_at_valence_band_top_eV": {"+2": -1.5, "+1": -0.99, "0": 0.8}}, "rev-vdW-DF2": {"program": "VASP, shifted towards our DFT code", "charge": 1, "energy_eV": 1.07}, "agreement": {"on_the_sign": "they agree", "spread_eV": 0.59, "spread_as_percent_of_the_mean_size": 73}}, "explaining_quantities": {"about": "These are for the first supercell, and the charges that came out stable, except those whose energy is only an estimate. Each functional relaxes from the last one's structure, and stops once it's predicted to gain under 8 meV more (16 in r²SCAN, after its first step), so distances may be a few hundredths of an Å off its own minimum, or still the last one's. One k-point can split bonds that should be equal, by as much as 6% for a soft centre in a narrow gap, and so a splitting of that size doesn't show a real distortion. A guest's move off its site may be false too. Orbitals are Kohn–Sham ones at the supercell's one k-point, which misses the band edges, and count from that functional's own valence-band top with no correction for the cell's charge, so they aren't transition levels. The nearest atoms needn't all be bonded.", "host_band_edges_on_r²SCAN+rVV10's_structure_with_the_mean_potentials_aligned": {"r²SCAN+rVV10": {"valence_band_top_eV": 0.0, "conduction_band_bottom_eV": 2.42}, "HSE06": {"valence_band_top_eV": -0.35, "conduction_band_bottom_eV": 2.6}}, "host_static_permittivity_in_r²SCAN_principal_values": [7.8, 8.1, 8.1], "r²SCAN+rVV10": {"moments_and_shares": "within VASP's atomic spheres", "nearest_atoms_of_the_replaced_atom_Å": {"Se": [2.55, 2.55, 2.55, 2.55]}, "by_charge": {"+2": {"nearest_atoms_Å": {"Se": [2.43, 2.43, 2.43, 2.44]}, "guest_off_its_site_Å": 0.01, "largest_move_of_a_host_atom_Å": 0.14, "the_cell's_moment_μB": 0, "highest_filled_orbital": {"eV": -0.31, "percent_on_the_guest": 1}, "lowest_empty_orbital": {"eV": 1.32, "percent_on_the_guest": 84}}, "+1": {"nearest_atoms_Å": {"Se": [2.51, 2.51, 2.51, 2.51]}, "guest_off_its_site_Å": 0.0, "largest_move_of_a_host_atom_Å": 0.07, "the_cell's_moment_μB": 1, "moment_on_the_guest_μB": 0.92, "highest_filled_orbital": {"eV": 0.95, "percent_on_the_guest": 84}, "lowest_empty_orbital": {"eV": 1.67, "percent_on_the_guest": 88}}, "0": {"nearest_atoms_Å": {"Se": [2.58, 2.59, 2.59, 2.59]}, "guest_off_its_site_Å": 0.01, "largest_move_of_a_host_atom_Å": 0.05, "the_cell's_moment_μB": 2, "moment_on_the_guest_μB": 1.62, "highest_filled_orbital": {"eV": 1.99, "percent_on_the_guest": 90}, "lowest_empty_orbital": {"eV": 3.21, "percent_on_the_guest": 46}}}}, "HSE06": {"moments_and_shares": "Hirshfeld's and Voronoi's, in our DFT code", "nearest_atoms_of_the_replaced_atom_Å": {"Se": [2.54, 2.54, 2.54, 2.54]}, "by_charge": {"+2": {"nearest_atoms_Å": {"Se": [2.4, 2.4, 2.41, 2.41]}, "guest_off_its_site_Å": 0.01, "largest_move_of_a_host_atom_Å": 0.15, "the_cell's_moment_μB": 0, "highest_filled_orbital": {"eV": -0.34, "percent_on_the_guest": 0}, "lowest_empty_orbital": {"eV": 2.1, "percent_on_the_guest": 71}}, "+1": {"nearest_atoms_Å": {"Se": [2.47, 2.48, 2.48, 2.48]}, "guest_off_its_site_Å": 0.01, "largest_move_of_a_host_atom_Å": 0.09, "the_cell's_moment_μB": 1, "moment_on_the_guest_μB": 0.93, "highest_filled_orbital": {"eV": 0.27, "percent_on_the_guest": 59}, "lowest_empty_orbital": {"eV": 2.69, "percent_on_the_guest": 73}}, "0": {"nearest_atoms_Å": {"Se": [2.57, 2.57, 2.57, 2.57]}, "guest_off_its_site_Å": 0.0, "largest_move_of_a_host_atom_Å": 0.03, "the_cell's_moment_μB": 2, "moment_on_the_guest_μB": 1.72, "highest_filled_orbital": {"eV": 1.52, "percent_on_the_guest": 77}, "lowest_empty_orbital": {"eV": 3.88, "percent_on_the_guest": 10}}}}, "DD-RSH-CAM": {"moments_and_shares": "Hirshfeld's and Voronoi's, in our DFT code", "nearest_atoms_of_the_replaced_atom_Å": {"Se": [2.54, 2.54, 2.54, 2.54]}, "by_charge": {"+2": {"nearest_atoms_Å": {"Se": [2.39, 2.4, 2.4, 2.4]}, "guest_off_its_site_Å": 0.01, "largest_move_of_a_host_atom_Å": 0.15, "the_cell's_moment_μB": 0, "highest_filled_orbital": {"eV": -0.35, "percent_on_the_guest": 0}, "lowest_empty_orbital": {"eV": 3.04, "percent_on_the_guest": 69}}, "+1": {"nearest_atoms_Å": {"Se": [2.49, 2.49, 2.49, 2.49]}, "guest_off_its_site_Å": 0.01, "largest_move_of_a_host_atom_Å": 0.07, "the_cell's_moment_μB": 1, "moment_on_the_guest_μB": 0.95, "highest_filled_orbital": {"eV": -0.26, "percent_on_the_guest": 8}, "lowest_empty_orbital": {"eV": 3.65, "percent_on_the_guest": 71}}, "0": {"nearest_atoms_Å": {"Se": [2.59, 2.59, 2.59, 2.59]}, "guest_off_its_site_Å": 0.0, "largest_move_of_a_host_atom_Å": 0.06, "the_cell's_moment_μB": 2, "moment_on_the_guest_μB": 1.78, "highest_filled_orbital": {"eV": 0.8, "percent_on_the_guest": 72}, "lowest_empty_orbital": {"eV": 4.73, "percent_on_the_guest": 6}}}}}, "structure": {"host": {"relaxed_in": "r²SCAN+rVV10", "relaxed_by": "our DFT code", "cell": {"a": 4.081, "c": 5.816}, "sites": [["Mg", "1a", 0, 0, 0], ["Zn", "1c", 0.5, 0.5, 0.5], ["Se", "2g", 0, 0.5, 0.2628]], "starting_structure": "an ordered model of a disordered alloy, made by putting other elements into a structure from the Materials Project or the Crystallography Open Database and relaxing it with the learned potential PET-OMat"}, "defect_in_r²SCAN+rVV10": {"supercell_vectors_Å": [[-4.081, -8.161, -5.816], [4.081, -8.161, 5.816], [-8.161, 4.081, 5.816]], "the_16_nearest_atoms_from_the_guest_by_charge_Å": {"+2": [["Se", 1.93, 0.0, -1.47], ["Se", -1.93, 0.01, -1.48], ["Se", 0.0, -1.95, 1.45], ["Se", -0.01, 1.95, 1.47], ["Mg", -4.09, 0.02, 0.04], ["Mg", 4.1, -0.01, 0.03], ["Mg", -0.01, -4.12, -0.06], ["Mg", 0.0, 4.12, -0.04], ["Zn", 2.15, -2.01, 2.93], ["Zn", -2.14, -2.03, 2.93], ["Zn", 2.16, 2.0, 2.94], ["Zn", 2.01, -2.14, -2.95], ["Zn", 2.03, 2.16, -2.94], ["Zn", -2.15, 2.02, 2.96], ["Zn", -2.01, -2.14, -2.97], ["Zn", -2.0, 2.16, -2.97]], "+1": [["Se", 1.98, 0.0, -1.54], ["Se", 0.0, -1.99, 1.53], ["Se", -1.98, 0.0, -1.54], ["Se", -0.01, 1.99, 1.53], ["Mg", 4.07, 0.0, 0.01], ["Mg", -4.07, 0.01, 0.01], ["Mg", -0.01, -4.09, -0.03], ["Mg", 0.0, 4.09, -0.01], ["Zn", -2.1, -2.03, 2.91], ["Zn", 2.09, 2.02, 2.93], ["Zn", 2.02, -2.1, -2.94], ["Zn", 2.1, -2.02, 2.93], ["Zn", -2.1, 2.02, 2.94], ["Zn", -2.02, 2.11, -2.94], ["Zn", 2.03, 2.11, -2.93], ["Zn", -2.03, -2.1, -2.94]], "0": [["Se", -0.01, -2.07, 1.55], ["Se", 2.06, 0.0, -1.57], ["Se", -0.01, 2.07, 1.55], ["Se", -2.07, 0.0, -1.56], ["Mg", 4.07, 0.0, 0.0], ["Mg", -0.01, -4.08, -0.01], ["Mg", 0.0, 4.09, -0.01], ["Mg", -4.09, 0.0, -0.01], ["Zn", 2.04, -2.04, 2.92], ["Zn", 2.04, 2.05, 2.92], ["Zn", -2.06, -2.04, 2.92], ["Zn", -2.05, -2.05, -2.93], ["Zn", -2.06, 2.05, 2.92], ["Zn", 2.04, 2.05, -2.93], ["Zn", 2.04, -2.05, -2.93], ["Zn", -2.05, 2.05, -2.93]]}}}, "notes": {"on all the methods": ["Charges from +2 to −4 were calculated, in a supercell of 48 atoms whose images lie 10.8 Å apart. There, at one mean-value k-point, away from Γ, VASP relaxed 49 defect structures with PBEsol, and then, with r²SCAN+rVV10, the best at each charge that the defect held. A relaxation stops, often at its first step in the second functional, once it is predicted to gain under 4 meV more in the first or 8 meV in the second (16 after its first step), and that gain is counted. One that runs out of steps may have up to 50 meV left. The size correction (after Kumagai and Oba) uses a static permittivity of 7.8 to 8.1 by axis. Of the structures in PBEsol, 12 began from random distortions, at charges of +2, +1 and 0. Where PBEsol left other forms near the best there, the lowest few were relaxed in r²SCAN+rVV10 too. Last, five in PBEsol began from the best structure of a nearby charge. That stage found no clearly lower state that is counted.", "Only the nearest neighbours are listed, so longer bonds may be left out.", "Every value leaves out spin–orbit coupling, which in r²SCAN+rVV10 narrows the host's gap by 0.12 eV (5%).", "The host was relaxed with its symmetry kept. On a coarser k-mesh that both codes took, VASP's gap with the supercell's PAW files differs from our DFT code's in HSE06 by −0.015 eV (−0.5%), and in DD-RSH-CAM by −0.023 eV (−0.6%).", "DD-RSH-CAM's share of exact exchange comes from the electronic permittivity in r²SCAN, and wasn't made self-consistent. Fitted to the screening in the random-phase approximation on r²SCAN's bands, its inverse range is 1.19 Å⁻¹.", "The search can still miss a lower structure. In 91 settled defects of a random sample, twelve further random starting structures at each charge that they held lowered the least energy at some Fermi level by over 0.1 eV in 11, in r²SCAN's first supercell. The median of those falls was 0.4 eV (17% of the gap), and the largest 1.9 eV. Counting unstable charges too, 27 of 424 states fell by over 0.1 eV. This record's values include no such further random structures.", "To scale any error here, 0.1 eV is 3.4% of this crystal's gap in HSE06. The tests and other runs of ours that the methods' notes cite mostly used earlier builds of the programs."], "on r²SCAN+rVV10": ["Aligned by the mean electrostatic potential, HSE06's valence-band top lies 0.35 eV below r²SCAN+rVV10's, and its conduction-band bottom 0.18 eV above r²SCAN+rVV10's, whose gap is 2.42 eV with the supercell's settings. Unless it is said below, a deep level stays put while those edges move, so its depth changes by that edge's shift.", "With r²SCAN+rVV10, VASP also relaxed the states that are stable or nearly so in a larger supercell, of 96 atoms whose images lie 14.2 Å apart, and corrected them likewise. That changed their energies by 0.00 eV at +2, 0.00 eV at +1 and 0.00 eV at 0. The results include those changes, while the structures and the relaxation that follows a capture are the first cell's. Any other charge takes the change of the nearest one that was repeated.", "At a charge of +2, it has 4 Se at 2.43 Å, where Mg had 4 Se at 2.55 Å. At a charge of +1, with one unpaired electron and 90% of the atoms' spin on one Ti, it has 4 Se at 2.51 Å, where Mg had 4 Se at 2.55 Å. At a charge of 0, with two unpaired electrons and 93% of the atoms' spin on one Ti, it has 4 Se at 2.59 Å, where Mg had 4 Se at 2.55 Å.", "These energies put the crystal 29 meV per atom above its competing phases of other formulas, which is within the functional's error, so it is taken as level with them, which narrows the chemical potentials' range or fixes them.", "Of that relaxation, 0.13 eV is the correction for the cell's size, mostly for the ions' polarisation beyond it. The motion and its forces are only those within the cell. By the forces that set off that motion, the phonons' mean energy is 25 meV, and so the Huang–Rhys factor is 15. That makes the band 0.23 eV wide at half its height in the cold, and 0.34 eV at 300 K. The two states' parabolas cross 1.5 eV up, which is the classical barrier to capture without light. Any error in HSE06's gap passes into these energies. Stiff modes rule the phonons' mean energy, so the Huang–Rhys factor is a lower bound. This isn't the light of a transition within Ti's own d or f shells, which wasn't calculated. In our tests of an earlier version of this method in GaN, emission peaks were 0.15 to 0.9 eV too low, or 4 to 26% of its gap.", "Where Ti has a partly filled d or f shell, its levels are less sure, since r²SCAN misplaces such a shell.", "With the Fermi level at the valence-band top, the formation energy is 12.23 eV at a charge of −3 and 17.08 eV at −4. By these runs those charges are never stable, and in a larger cell the defect may not keep them.", "With the Fermi level less than 0.88 eV above the valence-band top its energy is below zero, so it would form until it had pushed the Fermi level back.", "HSE06 often makes so wide a gap too narrow, by a few tenths of an eV or, in the widest, by over 2 eV, so levels may lie further from one edge or both than is given, and one just inside the true gap may be missed. The edges' error also passes into the formation energies of charged states, and of those with a shallow or localised carrier.", "The chemical potentials rest on energies at 0 K in r²SCAN+rVV10, by our DFT code, of the elements, the host and any competing phases, each relaxed within its symmetry and searched for lower magnetic states in small cells. Those phases were picked from lists of known and predicted crystals by earlier calculations and learned potentials' estimates, so one may have been missed. Unmeasured cells that seem to be only the host with a little of the guest weren't counted."], "on HSE06": ["Our DFT code then relaxed the perfect cell and seven of the defect's structures in HSE06, on the same lattice but without dispersion forces. The perfect cell's atoms moved by up to 0.01 Å, which gained 0.00 eV, and the defect's structures were given the same moves beforehand. The valence-band top and the gap of 2.94 eV are HSE06's by our DFT code for the crystal's own cell, whose atoms were relaxed likewise, but on a k-mesh and with its symmetry kept. That hardly changed the gap.", "At each structure's end our DFT code searched for a lower electronic state, with the net spin free. The atoms were held in that search, so it can miss a state that is lower only once they have moved. For the states that count it found none more than 0.03 eV lower.", "With r²SCAN+rVV10, VASP also relaxed the states that are stable or nearly so in a larger supercell, of 96 atoms whose images lie 14.2 Å apart, and corrected them likewise. That changed their energies by 0.00 eV at +2, 0.00 eV at +1 and 0.00 eV at 0. HSE06 wasn't run in that cell, and its energies at those charges are given the same changes. Any other charge takes the change of the nearest one that was repeated.", "As the Fermi level rises through the gap, the defect's charge goes from +2 to +1, then 0. (+2/+1) lies 0.52 eV above the valence-band top and 2.43 eV below the conduction-band bottom. (+1/0) lies 1.79 eV above the valence-band top and 1.15 eV below the conduction-band bottom. No negative state was found to be stable in the gap.", "At a charge of +2, it has 4 Se at 2.41 Å, where Mg had 4 Se at 2.55 Å. At a charge of +1, with one unpaired electron and 92% of the atoms' spin on one Ti, it has 4 Se at 2.48 Å, where Mg had 4 Se at 2.55 Å. At a charge of 0, with two unpaired electrons and 86% of the atoms' spin on one Ti, it has 4 Se at 2.57 Å, where Mg had 4 Se at 2.55 Å.", "The defect's own relaxation in HSE06 gained 0.02 eV at +2, 0.01 eV at +1, 0.00 eV at 0, 0.01 eV at −1, 0.01 eV at −2, 0.01 eV at −3 and 0.01 eV at −4.", "At a charge of 0 the defect can capture a hole from the valence-band top, which frees 1.79 eV. The atoms then move, by 2.4 amu^½ Å in mass-weighted distance, and give 0.37 eV to phonons, so the emission peaks at 1.42 eV. Of that relaxation, 0.13 eV is the correction for the cell's size, mostly for the ions' polarisation beyond it. The motion and its forces are only those within the cell. By the forces that set off that motion, the phonons' mean energy is 27 meV, and so the Huang–Rhys factor is 14. That makes the band 0.23 eV wide at half its height in the cold, and 0.34 eV at 300 K. The two states' parabolas cross 1.4 eV up, which is the classical barrier to capture without light. Any error in HSE06's gap passes into these energies. Stiff modes rule the phonons' mean energy, so the Huang–Rhys factor is a lower bound. This isn't the light of a transition within Ti's own d or f shells, which wasn't calculated. This hybrid's light, as it's calculated here, wasn't checked against measurement.", "Where Ti has a partly filled d or f shell, its levels are less sure, since its starting structures and spins come from semilocal functionals, and a hybrid too can misplace such a shell.", "HSE06 often makes so wide a gap too narrow, by a few tenths of an eV or, in the widest, by over 2 eV, so levels may lie further from one edge or both than is given, and one just inside the true gap may be missed."], "on DD-RSH-CAM": ["Our DFT code then relaxed the perfect cell and seven of the defect's structures in DD-RSH-CAM, on the same lattice but without dispersion forces. The perfect cell's atoms moved by up to 0.02 Å, which gained 0.04 eV, and the defect's structures were given the same moves beforehand. The valence-band top and the gap of 3.75 eV are DD-RSH-CAM's by our DFT code for the crystal's own cell, whose atoms were relaxed likewise, but on a k-mesh and with its symmetry kept. That widened the gap by 0.01 eV. DD-RSH-CAM's share of exact exchange falls from 100% at short range to 19% at long range, which is the inverse of the crystal's electronic permittivity, and is half way between at 0.4 Å.", "At each structure's end our DFT code searched for a lower electronic state, with the net spin free. The atoms were held in that search, so it can miss a state that is lower only once they have moved. For the states that count it found none more than 0.03 eV lower.", "With r²SCAN+rVV10, VASP also relaxed the states that are stable or nearly so in a larger supercell, of 96 atoms whose images lie 14.2 Å apart, and corrected them likewise. That changed their energies by 0.00 eV at +2, 0.00 eV at +1 and 0.00 eV at 0. DD-RSH-CAM wasn't run in that cell, and its energies at those charges are given the same changes. Any other charge takes the change of the nearest one that was repeated.", "As the Fermi level rises through the gap, the defect's charge goes from +2 to +1, then 0. (+2/+1) lies 0.49 eV above the valence-band top and 3.27 eV below the conduction-band bottom. (+1/0) lies 1.98 eV above the valence-band top and 1.77 eV below the conduction-band bottom. No negative state was found to be stable in the gap.", "That puts (+2/+1) 2.05 eV and (+1/0) 1.03 eV below HSE06's conduction-band bottom.", "At a charge of +2, it has 4 Se at 2.40 Å, where Mg had 4 Se at 2.54 Å. At a charge of +1, with one unpaired electron and 95% of the atoms' spin on one Ti, it has 4 Se at 2.49 Å, where Mg had 4 Se at 2.54 Å. At a charge of 0, with two unpaired electrons and 89% of the atoms' spin on one Ti, it has 4 Se at 2.59 Å, where Mg had 4 Se at 2.54 Å.", "The defect's own relaxation in DD-RSH-CAM gained 0.02 eV at +2, 0.00 eV at +1, 0.01 eV at 0, 0.01 eV at −1, 0.06 eV at −2, 0.19 eV at −3 and 0.10 eV at −4.", "At a charge of 0 the defect can capture a hole from the valence-band top, which frees 1.98 eV. Of that relaxation, 0.14 eV is the correction for the cell's size, mostly for the ions' polarisation beyond it. The motion and its forces are only those within the cell. By the forces that set off that motion, the phonons' mean energy is 27 meV, and so the Huang–Rhys factor is 17. That makes the band 0.26 eV wide at half its height in the cold, and 0.38 eV at 300 K. The two states' parabolas cross 1.3 eV up, which is the classical barrier to capture without light. Any error in DD-RSH-CAM's gap passes into these energies. Stiff modes rule the phonons' mean energy, so the Huang–Rhys factor is a lower bound. This isn't the light of a transition within Ti's own d or f shells, which wasn't calculated. This hybrid's light, as it's calculated here, wasn't checked against measurement.", "Where Ti has a partly filled d or f shell, its levels are less sure, since its starting structures and spins come from semilocal functionals, and a hybrid too can misplace such a shell."]}, "run_times": ["HSE06 single point, with a search for lower states, in our DFT code, 2 runs (48 atoms): 198 to 310 s each on 8 vCPUs (AMD EPYC, Intel Xeon).", "HSE06 relaxation, with a search for lower states, in our DFT code, 8 runs (48 atoms): 113 to 2,516 s each on 8 vCPUs (AMD EPYC, Intel Xeon).", "HSE06 band edges of the host in our DFT code, 2 runs (4 atoms): 7 to 9 s each on 16 vCPUs (AMD EPYC).", "HSE06 relaxation of the host's own cell in our DFT code (4 atoms): 27 s on 8 vCPUs (Intel Xeon).", "DD-RSH-CAM single point, with a search for lower states, in our DFT code, 2 runs (48 atoms): 247 to 887 s each on 8 vCPUs (AMD EPYC, Intel Xeon).", "DD-RSH-CAM relaxation, with a search for lower states, in our DFT code, 9 runs (48 atoms): 201 to 1,685 s each on 8 vCPUs (AMD EPYC, Intel Xeon).", "DD-RSH-CAM band edges of the host in our DFT code, 2 runs (4 atoms): 10 to 18 s each on 16 vCPUs (AMD EPYC).", "DD-RSH-CAM relaxation of the host's own cell in our DFT code (4 atoms): 16 s on 8 vCPUs (Intel Xeon).", "HSE06 single point of a reference in our DFT code, 2 runs (2 atoms): 21 to 37 s each on 8 vCPUs (AMD EPYC, Intel Xeon).", "r²SCAN+rVV10 single point, with a search for lower states, in our DFT code, 4 runs (48 atoms): 39 to 161 s each on 8 vCPUs (AMD EPYC, Intel Xeon).", "r²SCAN+rVV10 single point of a reference in our DFT code, 2 runs (2 atoms): 5 to 7 s each on 8 vCPUs (AMD EPYC, Intel Xeon).", "G₀W₀ of the host in our DFT code (4 atoms): 22 s on 16 vCPUs (Intel Xeon).", "G₀W₀ of a doped supercell in our DFT code (48 atoms): 50 s on 16 vCPUs (AMD EPYC)."]}